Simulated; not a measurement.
{"formula": "Ca2LaCu2Ge2", "space_group": "R-3m", "property": "optical response and colour of a metal", "method": {"name": "r²SCAN+rVV10", "program": "dft", "known_error": "In our tests on 21 metals, its reflectance near 633 nm missed the measured one by 4 percentage points in the median, but by 19 to 28 in copper, TiN and AuAl₂, and in an earlier test by 38 in VN."}, "notes": ["The spectrum is that of independent particles, without local fields or spin–orbit coupling. The free electrons' damping isn't calculated, but taken as 0.1 eV. The transitions between bands are smeared by 0.1 eV, and their lifetimes, which would smooth peaks and dips, are left out.", "A reflectance is a flat surface's at normal incidence, and the colour is that of its mirror reflection in daylight. They and ε are means over polarisations. The film is free-standing and has that mean ε, and the sunlight is AM1.5G. The sphere is far smaller than the wavelength, and a value for a range is a mean over photon energy. The dip is the lowest clear local minimum from 390 to 750 nm, and its place is only rough.", "The lowest plasmon is taken as the first energy at which ε₁ rises through zero with an ε₂ under 2, or under 5 if that zero is sharp. The strongest peak of energy loss can lie far higher. Over 8 eV ε₁ often grazes zero, so the plasmon can be many eV wide, and another zero could have counted. Its energy hasn't been tested against measurement."], "structure": {"cell": {"a": 4.219, "c": 34.369}, "sites": [["Ca", "6c", 0, 0, 0.1149], ["La", "3a", 0, 0, 0], ["Cu", "6c", 0, 0, 0.3949], ["Ge", "6c", 0, 0, 0.273]], "relaxed_in": "r²SCAN+rVV10", "starting_structure": "a calculated one from the Alexandria database"}, "values": {"unscreened_plasma_energy_of_free_electrons_eV": 2.84, "least_unscreened_plasma_energy_over_polarisations_eV": 2.44, "polarisation_of_plasmon_and_onset": "across c", "lowest_plasmon_eV": 12.18, "interband_onset_eV": null, "reflectance_percent": {"450 nm": 41, "550 nm": 43, "633 nm": 42, "650 nm": 44}, "permittivity_at_633_nm": {"ε1": 0.48, "ε2": 10}, "dip_in_reflectance": {"wavelength_nm": 610, "reflectance_percent": 41}, "interband_ε2": {"0.5 eV": 27, "0.75 eV": 34, "1 eV": 27, "1.25 eV": 16, "1.5 eV": 14, "2 eV": 10, "3 eV": 6.7, "5 eV": 6.6}, "colour_CIELAB": {"L*": 71, "a*": -3, "b*": 2, "C*": 4}, "sunlight_absorbed_by_an_opaque_piece_percent": 51, "daylight_through_a_10_nm_film_percent": 37, "width_of_hyperbolic_range_eV": 0.0, "absorption_of_a_small_sphere_in_water_um2_per_um3": {"400 to 700 nm": 24, "700 to 1350 nm": 8.5}, "mean_interband_ε2_from_800_to_2500_nm": 24}, "ground_state": {"method": "r²SCAN+rVV10", "program": "dft", "energy_above_hull_meV_per_atom": 70, "magnetic_order": "none"}, "notes_on_the_results": {"notes": ["The free electrons' plasma energy is 2.84 eV (3.0 across c and 2.4 along c). The plasmon is given for light polarised across c, where the crystal conducts best. That polarisation's ε₁ first rises through zero at 0.56 eV, but with an ε₂ of 40 that is too damped to count as a plasmon. The lowest zero that is sharp, or has little loss, is the plasmon at 12.18 eV.", "Up to 8 eV, the mean ε₂ of the transitions between bands has local peaks of 34 at 0.7 eV and 7.5 at 5.6 eV. For light polarised across c, the ε₂ of the transitions between bands is already over 1 at 0.3 eV, the lowest energy that is looked at, so no onset is given. A clear window, in which it stays under 1 just above the plasmon, is looked for only where the plasmon lies under 5 eV.", "At 633 nm, by axis, ε is 1.3 + 11i across c and −1.2 + 9.1i along c. Depending on the polarisation, it reflects 41% across c and 44% along c, a contrast of 2 points by the unrounded values.", "Between 0.5 and 5 eV, a small sphere of it in water absorbs with its most prominent peak at 3.36 eV, where its cross-section for each volume is 47 μm² per μm³ and ε is −0.84 + 5.5i for the polarisation that absorbs most. By 5 eV that cross-section has risen further, to 60. The sphere's plasmon needs ε₁ near −3.5 and a small ε₂.", "From 2.43 eV to 3.42 eV, ε₁ is negative for one polarisation and positive for another, and that is the widest of several such stretches. But to count as hyperbolic it has to be larger in size than ε₂ in both, and no such range is 0.05 eV wide. Within that stretch it comes nearest at 2.72 eV, where ε is −3.1 + 8.8i across c and 2.0 + 5.5i along c.", "r²SCAN+rVV10 puts the filled d bands of Cu too high, so any transitions from them begin too low, in a true metal by some tenths of an eV. Local fields would change ε most for light polarised perpendicular to its layers. r²SCAN+rVV10 misplaces the f levels of La, so the transitions from or to them are unreliable."]}, "run_times": {"this_property": ["r²SCAN+rVV10 single point with independent-particle optics (7 atoms, 432 k-points, 121 bands, k·p interpolation between the k-points): 1.8 min on 4 vCPUs (AMD EPYC)."]}}